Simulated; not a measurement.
{"formula": "Tm(OH)2Cl", "space_group": "Pnma", "property": "lattice thermal conductivity", "of": {"temperature_K": 600}, "method": {"name": "the phonons' Boltzmann equation with three-phonon, four-phonon and isotope scattering, and wave-like tunnelling between branches, on forces from r²SCAN+rVV10", "program": "Our DFT code, phono3py 4.13 and FourPhonon 1.3, with our own scripts for the force constants", "known_error": "In our tests near 300 K, some in PBEsol, crystals that were too anharmonic for this method or had imaginary modes came out at 0.3 to 4 times the measured value."}, "notes": ["Wavevectors q are in the reciprocal axes of the conventional cell.", "Our tests of these vibrations against measurement had no crystal with a partly filled 4f shell in the core.", "The remaining notes are on the crystal's structure and ground state.", "Tm is calculated as trivalent, with its 4f electrons held in the core, so their moment and levels are left out. Its PAW file is pslibrary's, regenerated with an added f projector that was set by agreement with VASP.", "Tm's empty 4f level may really lie below the conduction band, and narrow the gap.", "The gap in r²SCAN+rVV10 is usually too narrow, unless a real 4f level lies inside it."], "caution": "Some of these results are doubtful; see the notes after them.", "values": {"conductivity_W_per_m_K": null}, "structure": {"cell": {"a": 12.533, "b": 3.511, "c": 6.114}, "sites": [["Tm", "4c", 0.054, 0.25, 0.2495], ["O", "4c", 0.0464, 0.25, 0.6309], ["O", "4c", 0.4197, 0.25, 0.5006], ["H", "4c", 0.1176, 0.25, 0.6928], ["H", "4c", 0.3463, 0.25, 0.4506], ["Cl", "4c", 0.2866, 0.25, 0.8913]], "relaxed_in": "r²SCAN+rVV10", "starting_structure": "a measured one from the Crystallography Open Database"}, "ground_state": {"method": "r²SCAN+rVV10", "program": "our DFT code", "energy_above_hull_meV_per_atom": 0, "magnetic_order_without_4f_moments": "none"}, "notes_on_the_results": {"notes": ["The conductivity isn't settled, since the calculation gives its phonons a mean width of 21.8% of their frequencies, counting none as over 100%, which is too wide for the method, whose limit is 8%. That width may be the method's error, since the crystal has stiff bonds, with phonons up to 3702 cm⁻¹, and where such bonds swing, as in a molecular ion, this method can overstate four-phonon scattering. Without four-phonon scattering, whose calculated rates are unsure once they are so high, the mean width would be 3.0%. The fitted force constants give no imaginary phonon.", "Much of the heat would pass by tunnelling between modes, which this method overestimates in a crystal of weakly bound layers, chains or molecules. The solution itself came to 2.78 W/(m K), as a mean over directions. That and the figures below may be far off, and count as no values. In our tests, crystals that were too anharmonic mostly came out at 0.4 to 0.9 times their measured conductivities, but CuI at 4 times. The force constants were fitted to the forces in 58 randomly displaced supercells, with Born charges found by perturbation theory in our DFT code with r²SCAN.", "By direction, the solution came to 2.02 W/(m K) along a, 3.89 along b and 2.44 along c. The lowest isn't settled, since much of it is tunnelling between modes, which this method overestimates across weakly bound layers or chains.", "The heat capacity is 3.00 MJ/(m³ K). In displacements as large as classical thermal motion's, the cubic forces are 24% of the harmonic ones. The strongest bonds set that figure, which says little of a loosely held atom. Over all the modes, most of which carry little heat, the phonons' widths are on average 21.8% of their frequencies, and would be 3.0% without four-phonon scattering. Four-phonon collisions make 21% of the scattering of those that carry the heat.", "Half of the heat is carried by phonons below 62 cm⁻¹, and nine tenths below 166, in a spectrum that reaches 3702 and whose widest gap runs from 884 to 3651. Half is carried by free paths of over 7.7 nm, in modes that hold 1.4% of the heat capacity. Half is carried by phonons that are faster than 2.2 km/s, and half by those that live longer than 3.5 ps. These medians follow whichever modes still carry the heat, so more scattering can raise them.", "By frequency, in steps of 50 cm⁻¹ from zero, the shares of the heat are 41, 26, 18, 9, 1, 1 and 2%, with 4% above 350. By branch, counted from the lowest at each wavevector, the first 6 carry 13, 15, 15, 10, 11 and 5%, and the other 66 together 31%.", "These are the 8 modes with the largest shares of the heat on this mesh of 273 wavevectors, each with its number of equivalent wavevectors, its frequency, speed and lifetime, and their joint share: branch 3 at q = (0, 1/13, 0), ×2, 39 cm⁻¹, 5.2 km/s, 29 ps, 7.0%; branch 4 at q = (1/3, 0, 0), ×2, 35 cm⁻¹, 3.6 km/s, 17 ps, 2.8%; branch 2 at q = (0, 1/13, 1/7), ×4, 28 cm⁻¹, 2.6 km/s, 23 ps, 2.7%; branch 1 at q = (1/3, 1/13, 1/7), ×8, 33 cm⁻¹, 2.3 km/s, 13 ps, 2.3%; branch 1 at q = (1/3, 0, 1/7), ×4, 31 cm⁻¹, 2.5 km/s, 19 ps, 2.2%; branch 4 at q = (0, 1/13, 1/7), ×4, 53 cm⁻¹, 4.7 km/s, 6.0 ps, 2.2%; branch 2 at q = (1/3, 1/13, 0), ×4, 29 cm⁻¹, 2.3 km/s, 20 ps, 2.1%; branch 5 at q = (1/3, 1/13, 1/7), ×8, 59 cm⁻¹, 4.0 km/s, 3.7 ps, 1.9%. The modes nearest Γ also stand for the longer waves that the mesh misses, so their shares, and those of the lowest frequencies, depend on the mesh. The four-phonon rates are sampled at random, so the lifetime and share of a mode that is scattered mostly that way can be far off.", "It would be 31% higher without four-phonon scattering, 1% higher with one isotope of each element, and 1% lower by relaxation times, which treat every collision as resisting the flow. Tunnelling between modes gives 26% of it, or 0.71 W/(m K), which is left out of the shares of the heat above. Our own correction for the longest sound waves, which phono3py's mesh samples poorly, gives 10% of the conductivity. In grains of 100 nm, whose walls scatter every phonon, it is 2.41 W/(m K), or 87% as much. That includes 0.71 W/(m K) of tunnelling, which was calculated again with the walls' scattering added to the modes' widths. Of the heat in those grains, tunnelling aside, half is carried below 75 cm⁻¹ and nine tenths below 175, and the lowest three branches carry 36%. Tunnelling isn't calculated again for the mean values without four-phonon scattering and with one isotope of each element, but is held at 0.71 W/(m K).", "By the fitted force constants, the lowest optical mode at Γ is 37 cm⁻¹, moving the atoms mostly along c, with 83% of its kinetic energy on Tm and 13% on O; and the lowest mode of the waves that double the cell, at q = (1/2, 0, 0), is 25 cm⁻¹, moving the atoms mostly along c, with 76% of its kinetic energy on Tm, 13% on O and 10% on Cl. Under 40 cm⁻¹ the fit can be off by tens of cm⁻¹, and can hide a weak instability. A mode can be low because its atoms are heavy, so these shares needn't show which atom is held most loosely.", "At 600 K its phonons are strongly damped. Heat then also shifts their frequencies, which is left out, and can change the value by a third or more. The widths and the four-phonon share may be too high, and the conductivity too low, since the crystal has stiff bonds, with phonons up to 3702 cm⁻¹, and where such bonds swing, as in a molecular ion, this method can overstate four-phonon scattering. The 4f levels of Tm, which scatter phonons and hold heat in a real crystal, are left out. Hydrogen's zero-point motion is large, and its effect on the force constants is left out. In our test, r²SCAN gave LiH 1.5 times its measured conductivity, and NaH 3 times a pressed pellet's.", "A separate calculation of its harmonic spectrum, by frozen waves, found no imaginary mode at its own wavevectors."]}, "run_times": {"this_property": ["Drawing of randomly displaced supercells: 2 s on 4 vCPUs (AMD EPYC).", "Our DFT code, r²SCAN+rVV10 single point, 62 runs: from 7 s (96 atoms, 2 k-points) to 25 s (96 atoms, 4 k-points) on 16 vCPUs, summing to 12 min.", "Our DFT code, r²SCAN DFPT permittivity and Born charges with their ground state (24 atoms, 36 k-points, 144-point k-mesh for the field's response in a reduced basis): 79 s on 16 vCPUs (AMD EPYC).", "phono3py and FourPhonon, phonon Boltzmann transport with three-phonon scattering and randomly sampled four-phonon processes, after a fit of force constants to given forces (24 atoms, 273 three-phonon q-points): 3.6 min on 16 vCPUs (Intel Xeon).", "Together these used 4.6 vCPU-hours."]}}